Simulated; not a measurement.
{"fragment": "CH3CH(CH3)OH", "formula": "C3H8O", "face": "C54-TiSi₂(111)", "about": "Part of a network of reactions for the thermal atomic layer deposition of TiSi2 on itself. The slab was cut from the crystal at rev-vdW-DF2's lattice (a = 4.805, b = 8.267, c = 8.541 Å), and is 6.9 Å thick, with its lowest 42% of atoms held and Si outermost. In rev-vdW-DF2 it had the lowest surface energy of 26 endings of 9 low-index faces that aren't polar, each in its smallest cell, at chemical potentials midway between those of the film's equilibria with its two neighbouring solids. In rev-vdW-DF2's tests of this slab with Cl, CO and an adatom, a finer k-mesh than the energies' moved an energy of adsorption by up to 0.01 eV (1.1%), a wider cell (where the site was the same) by 0.006 eV (0.5%), and more held layers by 0.04 eV (3.5%), where the percentages are of those energies' mean size. The film is taken to be this form of the crystal, though it may grow in another, or be amorphous.", "method": "Plane-wave PAW DFT. rev-vdW-DF2 made the structures and vibrations, from starts that learned potentials proposed, and r²SCAN+rVV10, optB88-vdW and RPBE are single points on those structures. optB88-vdW is close kin to rev-vdW-DF2, so their agreement shows little, and RPBE has no dispersion, so it binds large fragments too weakly. A star marks what is adsorbed. Each fragment is alone in its cell on a clean face, where a film that grows is crowded and rough. Energies are electronic, with no zero-point energy unless they say so. The slab is Ti24Si48, with its lowest 30 atoms held, in a cell of 1.36 nm² by 25 Å, with a dipole correction. Its k-mesh is 2×2 shifted for structures and 3×3 for energies, which are extrapolated from a Gaussian smearing of 0.2 eV. Each energy had a search for lower electronic states. rev-vdW-DF2's also tested for a magnet, and the other methods have spin only where it found one. Free molecules and solids were relaxed in rev-vdW-DF2 too, in cells and meshes of their own, and each method has one cutoff for them and the slab. Atoms count as bonded within 1.22 times the sum of their covalent radii plus 0.1 Å, and hollows of different stacking aren't told apart. Wavenumbers are with the slab held still, so by the reduced mass the stretch of a bond to one of its atoms is too low, by up to about half where that atom is much the lighter.", "search": "The learned potential PET-MAD relaxed 112 starts, which were made by docking it at random sites. It then tried 64 changes to the lowest. Another learned potential relaxed 144 more starts. DFT relaxed 5 of the proposed structures.", "known_errors": ["Against 9 binding energies of H, O and small molecules on Ru, Rh and Ir, derived from measurements, the mean absolute error was 0.33 eV (29% of the mean size) in rev-vdW-DF2, 0.49 (43%) in r²SCAN+rVV10, 0.33 (29%) in optB88-vdW and 0.29 (25%) in RPBE. In rev-vdW-DF2, all of them were too strong. RPBE's error is mostly that of NH₃ and two alkanes, which it binds too weakly or not at all. In rev-vdW-DF2, 7 differences between them of over 0.2 eV (0.61 on average) were 25% off, and 100% had the right sign. So rev-vdW-DF2 missed our pass mark (0.2 eV and 25%, with differences under 50% off and 85% right in sign). Trends between faces are barely tested. No measured case had a halogen, a precursor or a large ligand, or was on Mo or a compound.", "A random 75 early fragments were searched again, about three times as hard and from another seed. In rev-vdW-DF2 that found a state over 0.1 eV lower (3% of a mean formation energy) in 6 of them, by at most 0.8 eV. The larger ones among them had had about 50 to 65 starts on PET-MAD, where later ones have 112."], "adsorption_energy_eV": {"reaction": "CH3CH(CH3)OH(g) → CH3CH(CH3)OH*", "rev-vdW-DF2": -0.57, "r²SCAN+rVV10": -0.58, "optB88-vdW": -0.62, "RPBE": 0.06, "range": "0.68 eV, 149% of their mean size (0.05 eV without RPBE)", "signs": "differ, but only by RPBE's"}, "formation_energy_eV": {"reaction": "3 CH4(g) + H2O(g) → CH3CH(CH3)OH* + 3 H2(g)", "rev-vdW-DF2": 1.56, "r²SCAN+rVV10": 1.8, "optB88-vdW": 1.5, "RPBE": 2.65, "range": "1.15 eV, 61% of their mean size (0.30 eV without RPBE)", "signs": "agree"}, "desorption": {"about": "Whole, by detailed balance with an ideal gas, assuming that every collision sticks with no barrier, on 15 sites a nm². It may react sooner. The adsorbate's atoms vibrate harmonically on a rigid slab, with imaginary modes and those under 50 cm⁻¹ raised to that, which understates the entropy of what is loosely bound.", "°C": [200, 300, 400], "rev-vdW-DF2_zero_point_change_on_adsorbing_eV": 0.03, "free_energy_of_adsorption_at_10_Pa_eV": {"rev-vdW-DF2": [0.64, 0.88, 1.12], "r²SCAN+rVV10": [0.64, 0.88, 1.11], "optB88-vdW": [0.59, 0.83, 1.07]}, "log10_rate_constant_per_s": {"rev-vdW-DF2": [10.9, 11.8, 12.3], "r²SCAN+rVV10": [10.8, 11.7, 12.3], "optB88-vdW": [10.3, 11.3, 11.9], "range": [0.6, 0.5, 0.4]}, "unbound_at_this_structure_or_too_weakly_bound_for_a_rate_in": ["RPBE"]}, "in_rev-vdW-DF2": {"bonded": "O to 1 Si", "bonds_to_the_slab_Å": {"O11–Si(s)": [2.13]}, "own_bonds_Å": {"C1–C5": 1.51, "C5–C7": 1.51, "C5–O11": 1.48}, "bader_charge_e": -0.05, "bader_charges_e": {"C1": 0.03, "C5": 0.4, "C7": 0.02, "O11": -1.12}, "work_function_eV": {"clean": 4.68, "with_it": 4.08}, "largest_move_of_a_slab_atom_Å": 0.17, "wavenumbers_cm-1": "27 38 46 81 91 139 220 264 359 412 471 589 761 888 911 926 1073 1084 1156 1229 1317 1344 1364 1373 1428 1430 1443 1452 2905 2936 2944 3005 3011 3019 3026 3389", "poses_and_their_eV_above_it_on_the_structures_mesh": [["O to 1 Si", 0.0], ["O to 1 Ti", 0.01], ["O to 1 Ti", 0.02], ["O to 1 Ti", 0.05]], "structure_Å": "C1 0.00 0.00 3.24; H2 0.98 0.21 3.69; H3 -0.19 0.76 2.47; H4 -0.77 0.08 4.02; C5 0.00 -1.39 2.63; H6 0.76 -1.45 1.83; C7 0.20 -2.51 3.63; H8 1.19 -2.41 4.11; H9 0.17 -3.49 3.14; H10 -0.57 -2.47 4.42; O11 -1.32 -1.56 1.98; H12 -1.41 -2.50 1.69; Si(s) -1.69 -0.66 0.09"}, "run_times": ["a search for a fragment's poses with the learned potential PET-MAD (84 atoms): 642 s on 16 vCPUs (AMD EPYC).", "relaxations with a learned potential, and not DFT (84 atoms): 21 s on one shared H100.", "rev-vdW-DF2 relaxation of a slab, 6 runs (72 to 84 atoms): 25 to 377 s each on 16 vCPUs (AMD EPYC, Intel Xeon).", "rev-vdW-DF2 single point on a slab, with a search for lower electronic states, 4 runs (72 to 84 atoms): 14 to 336 s each on 16 vCPUs (AMD EPYC, Intel Xeon).", "r²SCAN+rVV10 single point on a slab, with a search for lower electronic states, 2 runs (72 to 84 atoms): 85 to 96 s each on 16 vCPUs (AMD EPYC).", "optB88-vdW single point on a slab, with a search for lower electronic states, 2 runs (72 to 84 atoms): 27 to 47 s each on 16 vCPUs (AMD EPYC, Intel Xeon).", "RPBE single point on a slab, with a search for lower electronic states, 2 runs (72 to 84 atoms): 19 to 26 s each on 16 vCPUs (AMD EPYC).", "rev-vdW-DF2 force constants of an adsorbate by finite differences in the DFT code, 2 runs (84 atoms): 429 to 434 s each on 16 vCPUs (AMD EPYC)."]}